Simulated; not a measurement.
{"formula": "SrMoO3", "space_group": "Pm-3m", "property": "magnetic ground state among collinear orders", "method": {"name": "r²SCAN", "program": "dft", "known_error": "On oxides and halides that come out as metals without a U in our tests, it told rightly whether a magnet has a net moment or is an antiferromagnet in 25 of 44, and gave moments to 32 of 38 that have no magnetic order."}, "notes": ["The moments are spins alone, and a site's is that within a sphere whose radius is about 0.4 of its atom's shortest bond. That holds only a third to three quarters of a 4d or 5d ion's spin.", "Without a U, r²SCAN can turn an insulating oxide or halide with moments into a metal.", "r²SCAN can give a metal moments that are too large, or that the real one lacks, and can choose the wrong order."], "caution": "Some of these results are doubtful; see the notes after them.", "values": {"magnetic_order": "antiferromagnetic", "kind_of_order_is_decided_in_this_method": true, "net_moment_μB_per_formula_unit": 0.0, "site_moments_μB": {"Mo": [0.78, -0.78]}, "list_of_orders": [{"order": "the ground state's order (spins opposed in 2/3 of the Mo–Mo pairs at 3.97 Å)", "energy_meV_per_magnetic_atom": -85}, {"order": "spins opposed in all of the Mo–Mo pairs at 3.97 Å (0.6 μB on Mo)", "energy_meV_per_magnetic_atom": -57}, {"order": "spins opposed in 1/3 of the Mo–Mo pairs at 3.97 Å", "energy_meV_per_magnetic_atom": -40}, {"order": "parallel spins (0.1 μB on Mo)", "energy_meV_per_magnetic_atom": 0}]}, "structure": {"cell": {"a": 3.986}, "sites": [["Sr", "1a", 0, 0, 0], ["Mo", "1b", 0.5, 0.5, 0.5], ["O", "3c", 0, 0.5, 0.5]], "relaxed_in": "r²SCAN", "starting_structure": "a calculated one from the Materials Project"}, "ground_state": {"method": "r²SCAN", "program": "dft", "energy_above_hull_meV_per_atom": 0}, "notes_on_the_results": {"notes": ["By their coarse meshes of k-points, the list's energies can be several meV off.", "Spins are opposed in 2/3 of the Mo–Mo pairs at 3.99 Å and in 2/3 at 5.64 Å. The spins form alternating (110) layers, 2.8 Å apart. The pairs that O bridges at over 140° are Mo–O–Mo at 3.99 Å (180°), 2/3 opposed.", "This is the lowest state found from five collinear starts. The list's distances and energies, per Mo, are from rougher runs with fewer k-points, on the structure relaxed from parallel spins. With the two compared states relaxed and with the full k-points, this state lies 95 meV per Mo below the state without moments. The list leaves out the state without moments, which lies at +13.0.", "In its magnetic order, a distortion strains the crystal by up to 1.0%, which is averaged out in the structure that is given. Before that averaging, Mo has 6 O (2 at 1.97 and 4 at 2.00 Å)."]}}